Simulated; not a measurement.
{"formula": "RbCrUO6", "space_group": "P2_1/c", "property": "Bader charges", "method": {"name": "r²SCAN+U (U = 1 eV on Cr and 1 eV on uranium), with Bader's analysis of the density", "program": "our DFT code", "known_error": "In our tests on over 100 crystals, our DFT code's and VASP's mean charges of an element differed by 0.01 e in the median, and by about 0.3 e at most, in perchlorates, where our DFT code's match a calculation with all the electrons."}, "notes": ["Sites are numbered by element in the order of the structure's list, and are given only where an element's atoms differ by 0.05 e or more.", "A Bader charge is not an oxidation state: in a salt it's usually smaller, and in an alloy it also counts how the atoms share the space.", "Our own script averages the atoms' charges, and gives any maximum of the density on a bond between two like atoms of a non-metal or metalloid to those atoms.", "The values leave out spin–orbit coupling.", "The remaining notes are on the crystal's structure and ground state.", "In our tests on oxides, the gap in r²SCAN with a U missed measured ones by 0.5 eV on average, and was about as often too wide as too narrow.", "With spin–orbit coupling a gap in r²SCAN+U is usually too narrow, so it needn't be nearer the real one than the gap without.", "r²SCAN+U can choose the wrong magnetic order, or give one to a crystal that really has none."], "caution": "The crystal's structure or ground state is in some doubt; see the notes after the results.", "values": {"mean_charges_e": {"Rb": 0.91, "Cr": 2.12, "U": 3.08, "O": -1.02}, "charges_of_unlike_sites_e": {"O1": -0.79, "O2": -0.97, "O3": -0.98, "O4": -1.14, "O5": -1.1, "O6": -1.14}, "mean_basin_volumes_Å3": {"Rb": 26.9, "Cr": 7.1, "U": 14.2, "O": 16.3}}, "structure": {"cell": {"a": 6.979, "b": 8.331, "c": 10.511, "beta": 105.92}, "sites": [["Rb", "4e", 0.0394, 0.2364, 0.3617], ["Cr", "4e", 0.3849, 0.8578, 0.4441], ["U", "4e", 0.4863, 0.0199, 0.1774], ["O", "4e", 0.1552, 0.6306, 0.9331], ["O", "4e", 0.2221, 0.0617, 0.1204], ["O", "4e", 0.2503, 0.0219, 0.7614], ["O", "4e", 0.4178, 0.7092, 0.7865], ["O", "4e", 0.4592, 0.0611, 0.3957], ["O", "4e", 0.4705, 0.6592, 0.5068]], "relaxed_in": "r²SCAN+U (U = 1 eV on Cr and 1 eV on uranium)", "starting_structure": "a measured one from the Crystallography Open Database"}, "ground_state": {"method": "r²SCAN+U", "program": "our DFT code", "energy_above_hull_meV_per_atom": 0, "magnetic_order": "antiferromagnetic"}, "notes_on_the_results": {"notes": ["The remaining notes are on the crystal's structure and ground state.", "The ground state's band edges weren't searched for again with spin–orbit coupling, so its gap with that may be too wide."]}, "run_times": {"this_property": ["Our DFT code, r²SCAN+U single point with Bader charges (36 atoms, 72 k-points, spin-polarised): 2.2 min on 16 vCPUs (AMD EPYC)."]}}